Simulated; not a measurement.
{"formula": "TaMn2FeC", "space_group": "P4/mmm", "property": "magnetocrystalline anisotropy and orbital moments", "method": {"name": "r²SCAN with spin–orbit coupling, in the projected form, by second variation, summed by tetrahedra, without the spins' canting", "program": "dft", "known_error": "On 20 ferromagnetic metals in our tests, given their measured structures and orders, it had the measured easy direction for 16 and the anisotropy constant within a factor of two for 10, but another order can reverse its sign. r²SCAN has no unique form for spins that can tilt. On 60 random magnets with small cells, in the DFT code but with smearing, older PAW data and coarser k-meshes, the spin–orbit part in its multicollinear form, which we trust less, differed from the projected form's by a median of 21%, and had the other sign for 6."}, "notes": ["In the calculated order, spins are opposed in all of the Fe–Mn pairs at 2.71 Å and in none of the Fe–Fe pairs at 3.82 Å. The real crystal's pattern can be another.", "With so heavy an element, second variation can be a third off a self-consistent result.", "The anisotropy is for 0 K, and includes the dipolar energy. We haven't tested the orbital moments against measurements.", "The remaining notes are on the crystal's structure and ground state.", "r²SCAN puts the magnetic metals Cr, Fe and Co too low in energy beside many of their compounds, so one that has been made can seem unstable, most of all where that element is among its competing phases.", "r²SCAN can give a metal moments that are too large, or that the real one lacks, and can choose the wrong order."], "structure": {"cell": {"a": 3.819, "c": 3.842}, "sites": [["Ta", "1a", 0, 0, 0], ["Mn", "2e", 0, 0.5, 0.5], ["Fe", "1c", 0.5, 0.5, 0], ["C", "1d", 0.5, 0.5, 0.5]], "relaxed_in": "r²SCAN", "starting_structure": "a calculated one from the Alexandria database"}, "values": {"anisotropy_constant_MJ_per_m3": 1.39, "anisotropy_energy_meV_per_magnetic_atom": 0.16, "easy_axis": "c", "direction_is_clear_of_the_k_point_error": true, "spin_magnetisation_T": 0.06, "orbital_moments_μB": {"spins along c": {"Ta": -0.008, "Mn": 0.02, "Fe": 0.076}, "spins along a": {"Ta": -0.014, "Mn": 0.024, "Fe": 0.036}}}, "ground_state": {"method": "r²SCAN", "program": "dft", "energy_above_hull_meV_per_atom": 287, "magnetic_order": "ferrimagnetic"}, "notes_on_the_results": {"notes": ["Spin–orbit coupling is added to the collinear state by second variation. In r²SCAN the spin moments within atomic spheres are Ta −0.17, Mn 1.10, Fe −1.76, C −0.06 μB. The magnetic atoms are taken to be those of Mn and Fe.", "The easy axis is c. Spins at right angles to it, along a, cost 0.162 meV per magnetic atom more, so K = 1.39 MJ/m³, to within about 0.04 from the k-points and how they are summed.", "In meV per magnetic atom, the energy along a less that along c is made of +0.174 from spin–orbit coupling in second variation with smearing, +0.002 from removing the smearing and −0.014 from the dipolar fields between the atoms (without a sample's shape). Half the change in each element's spin–orbit energy is Ta +0.049, Mn +0.106, Fe +0.009, C +0.000. That splits what two elements cause together equally between them, and would add up to the first part if second order were exact.", "Orbital moments are means over a site's atoms, projected on orthogonalised (Löwdin) atomic orbitals, in second variation, and positive where parallel to the atom's spin.", "The anisotropy field 2|K|/M would be 55.5 T and the hardness 21.02, but no field, magnetic hardness or energy product is given as a value where μ₀M is under 0.2 T.", "The dipolar part is summed over the spin density of the run without spin–orbit coupling. It leaves out each atom's field on itself, taking an atom to be all the points that lie nearest to it. With touching spheres as the atoms, it would be −0.013 meV per magnetic atom, in place of −0.014.", "In its projected form, r²SCAN sees the spin density only along the direction that is being tested, so a tilt of the spins away from that direction has no exchange field. Symmetry lets the spins cant when they lie along some of these directions. The projected form leaves out the energy of that canting, which can exceed the whole anisotropy, and reverse its sign.", "The finest k-mesh has 5,488 points. The directions' energies are summed on it by tetrahedra, which have no smearing but converge more slowly with the k-mesh. The density, the spin and orbital moments and the elements' shares have a Gaussian smearing of 0.1 eV. The PAW data and the cutoff, of 561 eV, are the defaults of the DFT code."]}, "run_times": {"this_property": ["r²SCAN single point (5 atoms, 686 k-points, spin-polarised): 13 s on 4 vCPUs (Intel Xeon).", "NumPy and SciPy, dipolar sum over the spin density: 2 s on 4 vCPUs (Intel Xeon).", "r²SCAN single point with force-theorem magnetic anisotropy, continued from the converged state (5 atoms, 686 k-points, 5,488-point k-mesh for the non-self-consistent bands, spin-polarised): 1.7 min on 4 vCPUs (Intel Xeon).", "Together these used 7.9 vCPU-minutes."]}}